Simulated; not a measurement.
{"formula": "CaAg5In", "space_group": "I-4m2", "property": "orbital make-up of the electronic states", "method": {"name": "r²SCAN, with Löwdin's projections of the states", "program": "our DFT code", "known_error": "In our tests on 61 crystals, our DFT code and VASP agreed within 0.05 eV on a centre and 1 point on a share nine times in ten, but another choice of orbitals often changes a share by 10 to 60% of itself, and typically moves a centre by 0.1 eV, or by 0.3 for an early metal's d and 0.7 for a metal's p."}, "notes": ["Our DFT code projects the states on free atoms' orbitals, made orthogonal by Löwdin's method, and our own script averages over energy, so counts and shares are approximate.", "A shell's centre is the mean energy of the middle 80% of its filled states, over all its element's atoms, and its marks are the means around their 10% and 90% points. Its count includes its share of the bonds, so a formally empty shell has one too.", "Energies are from the Fermi level, and states are counted down to −12 eV, or −17 for In 5s and In 5p. A shell may have gaps between its marks, so its centre is a mean and needn't be a level. Weight in a distant band can pull a mark far out, and the centre too.", "Densities of states are of both spins, and are converged to about 5%, except beside narrow peaks and in dips. Those at the Fermi level are averaged over about 0.1 eV, so beside a steep edge they take in its tail.", "The empty d shell of Ca is projected on for the shares, and not for the counts.", "The d shell of Ca is wide enough to take in part of the neighbours' states, so its weight at the Fermi level can be too high.", "These states are calculated without spin–orbit coupling, which would split In 5p."], "caution": "Some of these results are doubtful; see the notes after them.", "structure": {"cell": {"a": 7.171, "c": 5.495}, "sites": [["Ca", "2a", 0, 0, 0], ["Ag", "2c", 0, 0.5, 0.25], ["Ag", "8g", 0.306, 0.306, 0], ["In", "2d", 0, 0.5, 0.75]], "relaxed_in": "r²SCAN", "starting_structure": "a calculated one, made by putting other elements into a structure from the Materials Project or the Crystallography Open Database and relaxing it with the learned potential PET-OMat"}, "values": {"filled_shells": {"Ag 4d": {"electrons_per_atom": 9.9, "centre_eV": -5.04, "lower_mark_eV": -6.0, "upper_mark_eV": -3.9}, "In 5s": {"electrons_per_atom": 1.4, "centre_eV": -6.13, "lower_mark_eV": -8.2, "upper_mark_eV": -1.5}, "In 5p": {"electrons_per_atom": 2.9, "centre_eV": -3.06, "lower_mark_eV": -6.0, "upper_mark_eV": -0.6}}, "states_at_the_fermi_level_per_eV_per_atom": 0.41, "mean_states_per_eV_per_atom_in_ranges_from_the_fermi_level": {"−1.5 to 0 eV": 0.3, "−0.3 to 0 eV": 0.4, "0 to 0.3 eV": 0.33, "0 to 1.5 eV": 0.35}, "shares_at_the_fermi_level_percent": {"Ca 3d": 23, "In 5p": 20, "Ag 4d": 8, "In 5s": 4, "the rest": 45}, "states_at_the_fermi_level_per_eV_per_atom_of_its_element": {"Ca 3d": 0.64, "Ag 4d": 0.048, "In 5s": 0.11, "In 5p": 0.58}}, "ground_state": {"method": "r²SCAN", "program": "our DFT code", "energy_above_hull_meV_per_atom": 5, "magnetic_order": "none"}, "notes_on_the_results": {"notes": ["Within 1.5 eV of the Fermi level the density of states, per eV and atom and averaged over about 0.1 eV, is highest (0.45) at −0.05 eV. Within 1.5 eV of the Fermi level it is lowest (0.21) at the upper end of that range.", "The rest of the states lies in shells that aren't named, such as most elements' outer s, or in no orbital, as between the atoms. At the Fermi level it is so large that the named shells are a poor description. Most metals' empty p shells aren't projected on, so their neighbours' counts and shares take in part of that weight."]}, "run_times": {"this_property": ["Our DFT code, r²SCAN single point with density of states, 2 runs (7 atoms, 8×8×8 k-mesh, 15×15×15 k-mesh for the density of states): 22 to 25 s each on 16 vCPUs (AMD EPYC).", "Of these, the runs added for the analysis of the shells (methods run: r²SCAN) used 6.7 vCPU-minutes.", "Of these, the runs added for the analysis of the Fermi level (methods run: r²SCAN) used 5.9 vCPU-minutes.", "A calculation may also rest on runs that weren't added for it."]}}